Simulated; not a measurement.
{"formula": "TlLaSe2", "space_group": "P6_3/mmc", "property": "Bader charges", "method": {"name": "r²SCAN+rVV10, with Bader's analysis of the density", "program": "our DFT code", "known_error": "In our tests on over 100 crystals, our DFT code's and VASP's mean charges of an element differed by 0.01 e in the median, and by about 0.3 e at most, in perchlorates, where our DFT code's match a calculation with all the electrons."}, "notes": ["A Bader charge is not an oxidation state: in a salt it's usually smaller, and in an alloy it also counts how the atoms share the space.", "Our own script averages the atoms' charges, and gives any maximum of the density on a bond between two like atoms of a non-metal or metalloid to those atoms.", "The values leave out spin–orbit coupling.", "The remaining notes are on the crystal's structure and ground state.", "The gap in r²SCAN+rVV10 is typically 20 to 30% too narrow, by our tests.", "With spin–orbit coupling a gap in r²SCAN+rVV10 is usually too narrow, so it needn't be nearer the real one than the gap without."], "values": {"mean_charges_e": {"Tl": 0.56, "La": 1.83, "Se": -1.2}, "mean_basin_volumes_Å3": {"Tl": 32.8, "La": 22.2, "Se": 36.0}}, "structure": {"cell": {"a": 4.373, "c": 15.337}, "sites": [["Tl", "2c", "1/3", "2/3", 0.25], ["La", "2a", 0, 0, 0], ["Se", "4f", "1/3", "2/3", 0.6071]], "relaxed_in": "r²SCAN+rVV10", "starting_structure": "a calculated one from the Alexandria database"}, "ground_state": {"method": "r²SCAN+rVV10", "program": "our DFT code", "energy_above_hull_meV_per_atom": 7, "magnetic_order": "none"}, "notes_on_the_results": {"notes": ["The remaining notes are on the crystal's structure and ground state.", "The crystal lies 7 meV per atom above another structure of this formula, one built by analogy with a form of TlPrSe₂, in space group R-3m."]}, "run_times": {"this_property": ["Our DFT code, r²SCAN+rVV10 single point with Bader charges (8 atoms, 243 k-points): 17 s on 4 vCPUs (Intel Xeon)."]}}